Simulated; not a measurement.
{"formula": "GdHICl", "space_group": "P-3m1", "property": "effective masses", "method": {"name": "r²SCAN+rVV10 without spin–orbit coupling or phonons, as the bare bands' conductivity masses, averaged over each edge's carriers at 300 K", "program": "The DFT code and BoltzTraP2 26.3.1"}, "notes": ["A carrier's mass is the harmonic mean over directions.", "The distance to the next band is the least at one k-point, among the states within 0.1 eV of the edge.", "The masses are averaged over magnetic domains.", "Spin–orbit coupling on its heavy atoms can change the masses markedly.", "The moments are held in their order, which a real crystal may have lost at 300 K. Another order, even of nearly the same energy, can halve or double a heavy mass.", "Values are capped at 50 mₑ. A heavier mass is only rough, and the interpolation's noise can make it far too light.", "The magnetic cell is 4 times as large as the crystal's primitive cell. That folds the bands, so the next band can be the same one, brought from another wavevector.", "The remaining notes are on the crystal's structure and ground state.", "The gap of a halide in r²SCAN+rVV10 is typically 25 to 35% too narrow, by our tests.", "With spin–orbit coupling a gap in r²SCAN+rVV10 is usually too narrow, so it needn't be nearer the real one than the gap without.", "r²SCAN+rVV10 can choose the wrong magnetic order, or give one to a crystal that really has none."], "caution": "Some of these results are doubtful; see the notes after them.", "values": {"electron_mass_mₑ": "over 50", "electron_masses_by_direction_mₑ": {"in the ab plane": "over 50", "along c": "over 50"}, "electron_density_of_states_mass_mₑ": "over 50", "distance_to_the_next_conduction_band_of_its_spin_eV": 0.0, "hole_mass_mₑ": 1.8, "hole_masses_by_direction_mₑ": {"in the ab plane": 1.2, "along c": 16}, "hole_density_of_states_mass_mₑ": 4.7, "effective_density_of_valence_states_at_300_K_per_cm3": 2.6e+20, "distance_to_the_next_valence_band_of_its_spin_eV": 0.0}, "structure": {"cell": {"a": 3.912, "c": 14.139}, "sites": [["Gd", "2c", 0, 0, 0.2217], ["H", "2d", "1/3", "2/3", 0.2257], ["I", "2d", "1/3", "2/3", 0.6245], ["Cl", "2d", "1/3", "2/3", 0.8977]], "relaxed_in": "r²SCAN+rVV10", "starting_structure": "a calculated one from the Open Quantum Materials Database"}, "ground_state": {"method": "r²SCAN+rVV10", "program": "dft", "energy_above_hull_meV_per_atom": 11, "magnetic_order": "antiferromagnetic"}, "notes_on_the_results": {"notes": ["Electrons: 250 mₑ in the ab plane and 2200 along c, with a harmonic mean of 350. Their density-of-states mass, with all bands and valleys, is 50 mₑ. Two bands of one spin meet at the edge, to within 5 meV.", "The conduction bottom is probably gadolinium's empty 4f level, as it chiefly was in 161 of the 162 similar crystals with such heavy electrons whose edges we analysed. The electrons' masses then depend strongly on where that level falls, and in one repeat a second code's was nearly three times as heavy.", "The remaining notes are on the crystal's structure and ground state.", "The ground state's band edges weren't searched for again with spin–orbit coupling, so its gap with that may be too wide."], "on_the_method": {"known_error": "We have no test on magnets or on bands as narrow as its electrons', whose masses depend strongly on the functional, and whose real carriers often hop as small polarons."}}, "run_times": {"this_property": ["r²SCAN+rVV10 single point with band energies, 11 runs (32 atoms, 72 k-points, spin-polarised): from 36 s (bands at 28 k-points) to 6.0 min (bands at 160 k-points) on 16 vCPUs, summing to 40 min.", "BoltzTraP2, band interpolation and Boltzmann transport (32 atoms, 66 bands, 606 irreducible k-points): 30 s on 4 vCPUs (Intel Xeon).", "Together these used 11 vCPU-hours."]}}